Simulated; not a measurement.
{"formula": "Na2Y3AgSe6", "space_group": "C2/m", "property": "spin–orbit splittings at the band edges", "method": {"name": "r²SCAN with spin–orbit coupling", "program": "dft", "known_error": "In our tests on 11 semiconductors with no atom heavier than tellurium, r²SCAN's split-off energies were typically 5% under the measured ones (in Carrier and Wei, arXiv:cond-mat/0403409), while its gaps are usually too narrow, and its spin splittings have had only one test against measurement (Sakano et al., arXiv:1205.3005)."}, "notes": ["The bands, and so the gap, were made self-consistent with spin–orbit coupling, with no atom moved.", "The crystal has an inversion, which with time reversal keeps every level twofold, so no band's spins are split.", "Coordinates of k are in the reciprocal axes of the conventional cell.", "The remaining notes are on the crystal's structure and ground state.", "r²SCAN+rVV10 puts Cu's and Ag's filled d levels too high, so such a compound's gap is typically 0.6 to 1.1 eV too narrow, and can close."], "values": {"r²SCAN_gap_without_the_coupling_eV": 2.07, "r²SCAN_gap_with_the_coupling_eV": 1.99, "valence_top_at": "zone-boundary point k = (0, 0, 0.5)", "conduction_bottom_at": "zone-boundary point k = (0.5, 0.5, −0.5)", "valence_spin_splitting_meV": 0, "valence_spin_splitting_coefficient_α_eV_Å": 0, "conduction_spin_splitting_meV": 0, "conduction_spin_splitting_coefficient_α_eV_Å": 0}, "structure": {"cell": {"a": 7.117, "b": 12.335, "c": 7.138, "beta": 109.44}, "sites": [["Na", "4g", 0, 0.333, 0], ["Ag", "2a", 0, 0, 0], ["Y", "2d", 0, 0.5, 0.5], ["Y", "4h", 0, 0.1663, 0.5], ["Se", "4i", 0.2443, 0, 0.738], ["Se", "8j", 0.2468, 0.3342, 0.7378]], "relaxed_in": "r²SCAN+rVV10", "starting_structure": "a calculated one from the Alexandria database"}, "ground_state": {"method": "r²SCAN+rVV10", "program": "dft", "energy_above_hull_meV_per_atom": 17, "magnetic_order": "none"}, "notes_on_the_results": {"notes": ["Without the coupling, neither edge is a threefold level that lies clear of the other bands, so no split-off energy is given."]}, "run_times": {"this_property": ["r²SCAN single point, 2 runs (12 atoms): 10 s (36 k-points) and 28 s (135 k-points) on 4 vCPUs (Intel Xeon).", "r²SCAN single point with band energies (12 atoms, 36 k-points, bands at 80 k-points): 19 s on 16 vCPUs (AMD EPYC).", "r²SCAN single point with band energies (12 atoms, 36 k-points, bands at 49 k-points): 28 s on 4 vCPUs (Intel Xeon).", "r²SCAN+SOC single point with band energies (12 atoms, 36 k-points, with a search for the band edges over many further k-points): 19 s on 16 vCPUs (Intel Xeon).", "Together these used 15 vCPU-minutes."]}}